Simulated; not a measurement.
{"formula": "KPrO2", "space_group": "R-3m", "property": "Seebeck coefficient against doping and temperature", "of": {"carriers": "electrons"}, "method": {"name": "Boltzmann equation at a constant relaxation time, on HSE06's bands without spin–orbit coupling, as our own script fitted them to its levels and r²SCAN's", "program": "Our DFT code and BoltzTraP2 26.3.1", "known_error": "In our only tests with gaps over 1 eV in r²SCAN, on three oxides and TiCoSb, whose gaps reach 2.2 eV, it fell short of all 14 measured coefficients, typically by a third. Those tests were with spin–orbit coupling."}, "notes": ["BoltzTraP2 interpolated the bands from 298 k-points that symmetry leaves distinct, and misses further points near the edges by about 2 meV.", "Each mass is that of one parabolic band with as many electrons and the same conductivity or Seebeck coefficient.", "The values without an axis are for grains of all orientations side by side.", "While one sign of carrier conducts, the coefficient depends on how the relaxation time changes with energy, and not on its length. The second set of values has scattering in proportion to the density of states, which in doped crystals missed measurements by more, nearly always falling short, and sometimes had the wrong sign.", "Doping only moves the Fermi level in the static crystal's bands, which is crude at 10²¹ per cm³. Phonon drag and polarons are left out, and whether the crystal can be so doped or so heated isn't calculated.", "The remaining notes are on the crystal's structure and ground state.", "Pr is calculated as trivalent, with its 4f electrons held in the core, so their moment and levels are left out. Its PAW file is pslibrary's, regenerated with an added f projector that was set by agreement with VASP.", "Pr's filled 4f level can really lie above the anions' bands, and narrow the gap greatly.", "The gap in r²SCAN is usually too narrow, unless a real 4f level lies inside it."], "caution": "Some of these results are doubtful; see the notes after them.", "structure": {"cell": {"a": 3.663, "c": 18.761}, "sites": [["K", "3a", 0, 0, 0], ["Pr", "3b", 0, 0, 0.5], ["O", "6c", 0, 0, 0.2316]], "relaxed_in": "r²SCAN", "starting_structure": "a measured one from the Crystallography Open Database"}, "values": {"net_doping_per_cm3": [1e+18, 1e+19, 1e+20, 1e+21], "seebeck_coefficient_microvolt_per_K": {"300 K": [-548, -351, -166, -46], "600 K": [-638, -441, -247, -90], "900 K": [-693, -495, -299, -127]}, "seebeck_coefficient_with_scattering_by_density_of_states_microvolt_per_K": {"300 K": [-498, -303, -128, -27], "600 K": [-590, -392, -202, -57], "900 K": [-642, -444, -250, -85]}, "seebeck_coefficient_by_axis_microvolt_per_K": {"a": {"300 K": [-548, -351, -167, -47], "600 K": [-639, -441, -248, -91], "900 K": [-694, -496, -301, -130]}, "c": {"300 K": [-548, -351, -166, -45], "600 K": [-637, -439, -246, -87], "900 K": [-690, -492, -296, -122]}}, "conductivity_over_relaxation_time_1e18_per_ohm_m_s": {"300 K": [0.041, 0.4, 4.0, 38], "600 K": [0.04, 0.4, 3.9, 37], "900 K": [0.039, 0.39, 3.8, 37]}, "conductivity_over_relaxation_time_by_axis_1e18_per_ohm_m_s": {"a": {"300 K": [0.041, 0.41, 4.0, 38], "600 K": [0.04, 0.4, 4.0, 38], "900 K": [0.039, 0.39, 3.9, 38]}, "c": {"300 K": [0.04, 0.4, 4.0, 37], "600 K": [0.039, 0.39, 3.9, 36], "900 K": [0.038, 0.38, 3.7, 35]}}, "fermi_level_above_the_conduction_band_bottom_eV": {"300 K": [-0.1, -0.04, 0.04, 0.23], "600 K": [-0.25, -0.13, 0.0, 0.22], "900 K": [-0.43, -0.25, -0.06, 0.2]}, "conductivity_mass_in_electron_masses": {"300 K": [0.7, 0.7, 0.7, 0.75], "600 K": [0.71, 0.71, 0.72, 0.75], "900 K": [0.73, 0.73, 0.73, 0.77]}, "seebeck_mass_in_electron_masses": {"300 K": [1.5, 1.5, 1.5, 1.6], "600 K": [1.5, 1.5, 1.5, 1.6], "900 K": [1.6, 1.6, 1.6, 1.6]}, "highest_power_factor_over_relaxation_time_1e10_W_per_m_K2_s": {"300 K": 11, "600 K": 32, "900 K": 60}, "doping_at_that_power_factor_per_cm3": {"300 K": 2e+20, "600 K": 5e+20, "900 K": 1e+21}, "seebeck_coefficient_at_that_power_factor_microvolt_per_K": {"300 K": -130, "600 K": -131, "900 K": -127}, "gap_of_these_bands_eV": 5.07}, "ground_state": {"method": "r²SCAN", "program": "our DFT code", "energy_above_hull_meV_per_atom": 0, "magnetic_order_without_4f_moments": "none"}, "notes_on_the_results": {"notes": ["The bands are r²SCAN's, corrected by a fit to HSE06's own levels at 58 k-points. Near the edges the fit misses a point that is left out of it by about 1 meV, on average.", "The bands have a gap of 5.07 eV, against a gap of 4.06 eV in r²SCAN. The 4f electrons of Pr are held in the core. That leaves out their moments, which would scatter the carriers, and their levels, which may lie in the gap and trap them.", "Within 0.3 eV of their bottom, the conduction bands have minima at the zone-boundary point k = (0, 0.5, 1) (3 valleys). Here k is in the reciprocal axes of the conventional cell. Valleys with a barrier of under 15 meV between them count as one.", "These bands leave out spin–orbit coupling, which our DFT code can't give with the PAW files that we made to hold 4f in the core. It would change the coefficient wherever it splits or moves a band's edge. In VASP's r²SCAN, the bands have a gap of 4.04 eV with it, and a gap of 4.09 eV without.", "The highest power factor is sought among the dopings of 10¹⁷ to 10²¹ per cm³ that give the coefficient the carriers' own sign, and leave the Fermi level within 0.5 eV of the gap. At 900 K it is still rising at one of those limits.", "The remaining notes are on the crystal's structure and ground state.", "Learned potentials relaxed some other structures of this formula and put them higher, and DFT didn't calculate them, so one may still be lower."]}, "run_times": {"this_property": ["Our DFT code, r²SCAN single point with band energies, 6 runs (4 atoms, 196 k-points): from 4 s (bands at 10 k-points) to 6 s (bands at 63 k-points) on 4 vCPUs (AMD EPYC), summing to 31 s.", "Gaussian-process model of a hybrid's correction to the bands, 3 runs: 1 to 2 s each on 4 vCPUs (AMD EPYC), summing to 5 s.", "Our DFT code, HSE06 single point with band energies, 2 runs (4 atoms, 64 k-points, light settings): 57 s (bands at 20 k-points) and 78 s (bands at 28 k-points) on 16 vCPUs (AMD EPYC).", "BoltzTraP2, band interpolation and Boltzmann transport (4 atoms, 5 bands, 298 irreducible k-points): 7 s on 4 vCPUs (AMD EPYC).", "BoltzTraP2, band interpolation and search for valleys (4 atoms, 5 bands, 298 irreducible k-points): 5 s on 4 vCPUs (AMD EPYC).", "Together these used 39 vCPU-minutes."]}}